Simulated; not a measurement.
{"step": "MoCp2* + O* → Mo(cyclo[CCHCHCHCH])(Cp)* + OH*", "abbreviations": {"Cp": "cyclopentadienyl, C5H5"}, "face": "Mo(111)", "about": "Part of a network of reactions for the thermal atomic layer deposition of Mo on itself. The slab was cut from the crystal at rev-vdW-DF2's lattice (a = 3.149 Å), and is 9.7 Å thick, with its lowest 50% of atoms held. In rev-vdW-DF2 its surface energy is 8% above that of the lowest face that was tried, (110). In rev-vdW-DF2's tests of this slab with Cl, CO and an adatom, a finer k-mesh than the energies' moved an energy of adsorption by up to 0.03 eV (1.5%), a wider cell (where the site was the same) by 0.010 eV (0.6%), and more held layers by 0.06 eV (3.7%), where the percentages are of those energies' mean size.", "method": "Plane-wave PAW DFT in our DFT code. rev-vdW-DF2 made the structures and vibrations, from starts that learned potentials proposed, and r²SCAN+rVV10, optB88-vdW and RPBE are single points on those structures. optB88-vdW is close kin to rev-vdW-DF2, so their agreement shows little, and RPBE has no dispersion, so it binds large fragments too weakly. A star marks what is adsorbed. Each fragment is alone in its cell on a clean face, where a film that grows is crowded and rough. Energies are electronic, with no zero-point energy unless they say so. The slab is Mo108, with its lowest 54 atoms held, in a cell of 1.55 nm² by 27.5 Å, with a dipole correction. Its k-mesh is 2×2 shifted for structures and 2×2 shifted for energies, which are extrapolated from a Gaussian smearing of 0.2 eV. Each energy had a search for lower electronic states. rev-vdW-DF2's also tested for a magnet, and the other methods have spin only where it found one. Wavenumbers are with the slab held still, so by the reduced mass the stretch of a bond to one of its atoms is too low, by up to about half where that atom is much the lighter. Reactants and products are each at their lowest found, and apart, from runs that aren't among those timed here. Atoms count as bonded within 1.22 times the sum of their covalent radii plus 0.1 Å, and hollows of different stacking aren't told apart.", "search": "The learned potential PET-MAD began 18 scans and 40 guesses with the bonds half made, and refined the lowest, which it also tried at 24 other places. Another learned potential climbed from 32 copies of the lowest tops. DFT tried 3 of the lowest paths, and a lower one may exist. Moves between sites and conformers are taken to be faster than the step. One calculator jumped between all these structures, which is the likely cause of any warning on its trajectory's energy.", "known_errors": ["Against 15 barriers of small molecules on Ru, Rh, Ir and NiAl, derived from measurements (three are those of functionals that match molecular beams, one of them RPBE), the mean absolute error was 0.41 eV (46% of the mean size) in rev-vdW-DF2, 0.50 (55%) in r²SCAN+rVV10, 0.35 (39%) in optB88-vdW and 0.16 (18%) in RPBE. On average rev-vdW-DF2 put the 7 from the gas 0.56 eV (77%) too low, the 5 splittings on the surface 0.29 eV (31%) too low and the 3 recombinations 0.28 eV (22%) too high. In rev-vdW-DF2, 29 differences between them of over 0.2 eV (0.87 on average) were 58% off, and 86% had the right sign. So rev-vdW-DF2 missed our pass mark (0.2 eV and 25%, with differences under 50% off and 85% right in sign). RPBE met it. Trends between faces are barely tested. No measured case had a halogen, a precursor or a large ligand, or was on Mo or a silicide.", "In all 26 whole reactions that were checked against tabulated enthalpies (of metal halides, carbonyls and RuO₄), all four methods put the way from the gaseous precursor to the film too far uphill, by a mean 1.6 to 1.9 eV a molecule (47% to 57% of the mean size). Their spread doesn't show this error, and how it's shared among the steps is unknown.", "A random 162 steps were searched again on PET-MAD alone, about three times as hard and from another seed. In rev-vdW-DF2 its top was over 0.1 eV lower (about 14% of a typical barrier) in 24, and that much higher in 11. Only 10 of the lower ones were converged saddles that lead to the products, and those were at most 0.5 eV lower.", "As a test of the program alone, VASP made r²SCAN+rVV10 single points on the same structures for 1099 steps of smaller fragments without spin. Its barriers differed from our DFT code's by a mean 0.004 eV (0.6% of their mean size), and by at most 0.03."], "outcome": "The top is a saddle that was converged on DFT's forces, with a negative curvature along its mode. DFT relaxations from its two sides gave the structures before and after it. Those could stop at 0.05 eV/Å, so either may be a shelf and no true minimum.", "top_above_the_reactants_eV": {"rev-vdW-DF2": 1.11, "r²SCAN+rVV10": 1.1, "optB88-vdW": 1.13, "RPBE": 0.99, "range": "0.14 eV, 13% of their mean size (0.03 eV without RPBE)"}, "reaction_energy_eV": {"rev-vdW-DF2": 0.28, "r²SCAN+rVV10": 0.22, "optB88-vdW": 0.24, "RPBE": 0.02, "range": "0.26 eV, 137% of their mean size (0.06 eV without RPBE)", "signs": "too near zero to tell"}, "rates": {"about": "By transition-state theory, at kT/h over the highest in free energy of the top and the two sides, with no tunnelling, diffusion or count of equivalent paths. Where two fragments meet, a constant is per site, and is to be multiplied by both coverages. The adsorbate's atoms vibrate harmonically on a rigid slab, with imaginary modes and those under 50 cm⁻¹ raised to that, which understates the entropy of what is loosely bound.", "°C": [200, 300, 400], "forward": {"rev-vdW-DF2_zero_point_change_to_the_top_eV": -0.15, "rev-vdW-DF2_prefactor_over_the_top_at_300_°C_per_s": "1.1e+13", "log10_rate_constant_per_s": {"rev-vdW-DF2": [2.7, 4.6, 5.9], "r²SCAN+rVV10": [2.8, 4.6, 5.9], "optB88-vdW": [2.5, 4.4, 5.7], "RPBE": [4.0, 5.6, 6.8], "range": [1.5, 1.2, 1.1], "range_without_RPBE": [0.3, 0.2, 0.2]}}, "backward": {"rev-vdW-DF2_zero_point_change_to_the_top_eV": -0.16, "rev-vdW-DF2_prefactor_over_the_top_at_300_°C_per_s": "2.7e+12", "log10_rate_constant_per_s": {"rev-vdW-DF2": [5.3, 6.6, 7.5], "r²SCAN+rVV10": [4.7, 6.1, 7.1], "optB88-vdW": [4.6, 6.0, 6.9], "RPBE": [3.8, 5.3, 6.4], "range": [1.5, 1.3, 1.1], "range_without_RPBE": [0.7, 0.6, 0.6]}}}, "in_rev-vdW-DF2": {"apart": {"MoCp2*": "Mo to 7 Mo; C to 1 Mo (×7); C to 2 Mo (×2); H to 1 Mo", "O*": "O to 4 Mo", "Mo(cyclo[CCHCHCHCH])(Cp)*": "Mo to 7 Mo; C to 1 Mo (×7); C to 2 Mo (×2)", "OH*": "O to 2 Mo"}, "along_the_path": {"before": {"eV_against_the_top_on_the_structures_mesh": -1.1, "parting_C14–H15_Å": 1.09, "forming_H15–O22_Å": 2.62, "bonded": "Mo to 7 Mo; C to 1 Mo (×7); C to 2 Mo (×2); H to 1 Mo; O to 2 Mo"}, "top": {"eV_against_the_top_on_the_structures_mesh": 0.0, "parting_C14–H15_Å": 1.43, "forming_H15–O22_Å": 1.24, "bonded": "Mo to 7 Mo; C to 1 Mo (×7); C to 2 Mo (×2); O to 2 Mo"}, "after": {"eV_against_the_top_on_the_structures_mesh": -0.98, "parting_C14–H15_Å": 3.19, "forming_H15–O22_Å": 0.98, "bonded": "Mo to 7 Mo; C to 1 Mo (×7); C to 2 Mo (×2); O to 2 Mo"}}, "at_the_top": {"bonds_to_the_slab_Å": {"Mo1–Mo(s)": [2.46, 2.63, 2.67, 2.68, 3.01, 3.02, 3.06], "C2–Mo(s)": [2.42], "C4–Mo(s)": [2.4], "C6–Mo(s)": [2.35], "C8–Mo(s)": [2.36], "C10–Mo(s)": [2.37], "C12–Mo(s)": [2.22], "C14–Mo(s)": [2.31, 2.62], "C16–Mo(s)": [2.37, 2.43], "C20–Mo(s)": [2.52], "O22–Mo(s)": [2.01, 2.11]}, "own_bonds_Å": {"Mo1–C4": 2.63, "C2–C4": 1.44, "C4–C6": 1.43, "C6–C8": 1.43, "C2–C10": 1.43, "C8–C10": 1.43, "C12–C14": 1.45, "C14–C16": 1.45, "Mo1–C18": 2.33, "C16–C18": 1.5, "Mo1–C20": 2.32, "C12–C20": 1.48, "C18–C20": 1.49, "H15–O22": 1.24}, "bader_charge_e": -2.17, "bader_charges_e": {"Mo1": 0.35, "C2": -0.16, "C4": -0.2, "C6": -0.12, "C8": -0.17, "C10": -0.13, "C12": -0.21, "C14": -0.43, "C16": -0.29, "C18": -0.26, "C20": -0.27, "O22": -1.11}, "work_function_eV": {"clean": 4.27, "with_it": 3.83}, "d_band_centre_of_the_bonded_atoms_when_clean_eV": -0.16, "largest_move_of_a_slab_atom_Å": 0.35, "wavenumbers_cm-1": "1372i 60 88 111 112 131 146 176 198 208 220 241 275 290 303 315 338 380 515 527 545 559 559 626 692 708 734 742 746 751 791 795 797 835 839 857 889 934 974 979 982 1004 1032 1047 1086 1111 1122 1179 1229 1231 1239 1303 1316 1327 1338 1385 1391 2856 2994 3020 3048 3049 3061 3123 3139 3140", "structure_Å": "Mo1 0.00 0.00 0.88; C2 2.24 0.36 2.56; H3 1.99 -0.67 2.82; C4 1.36 1.49 2.57; H5 0.31 1.51 2.89; C6 2.13 2.67 2.30; H7 1.77 3.69 2.29; C8 3.49 2.26 2.14; H9 4.35 2.93 2.05; C10 3.55 0.84 2.26; H11 4.44 0.23 2.18; C12 -1.30 -2.88 2.01; H13 -0.96 -3.82 2.46; C14 -2.64 -2.72 1.48; H15 -3.19 -4.04 1.38; C16 -2.98 -1.31 1.58; H17 -4.01 -0.95 1.74; C18 -1.85 -0.54 2.20; H19 -2.08 0.17 3.00; C20 -0.78 -1.56 2.42; H21 -0.11 -1.48 3.28; O22 -3.46 -5.24 1.21; Mo(s) 0.05 0.04 -1.58; Mo(s) -0.01 2.63 -0.68; Mo(s) 2.26 -1.26 -0.67; Mo(s) -2.25 -1.27 -0.67; Mo(s) -2.20 1.32 0.12; Mo(s) -0.05 -2.54 0.21; Mo(s) 2.25 1.35 0.35; Mo(s) -4.46 -2.50 0.06; Mo(s) -4.47 -5.11 -0.64; Mo(s) -2.21 -6.31 0.06"}}, "notes": ["Whatever has over nine atoms other than H is in a wider cell than the rest. Each energy is taken against its own cell's clean slab."], "doubts": ["Some of these results are doubtful; see the notes after them."], "notes_on_the_results": {"doubts": ["MoCp2* has a ring that lies on the slab, and holds its Mo by only one carbon, so it's well on the way to splitting.", "Mo(cyclo[CCHCHCHCH])(Cp)* has a ring that lies on the slab, and holds its Mo by only one carbon, so it's well on the way to splitting."]}, "run_times": ["a search for a fragment's poses with the learned potential PET-MAD (129 atoms): 2,123 s on 16 vCPUs (Intel Xeon).", "a search for a step's saddles with the learned potential PET-MAD (130 atoms): 2,088 s on 16 vCPUs (AMD EPYC).", "rev-vdW-DF2 search for a saddle and its ends in our DFT code, with the learned potential PET-MAD choosing the steps, 2 runs (130 atoms): 2,049 to 2,637 s each on 16 vCPUs (AMD EPYC).", "rev-vdW-DF2 relaxation of a slab in our DFT code (108 atoms): 110 s on 16 vCPUs (AMD EPYC).", "rev-vdW-DF2 single point on a slab in our DFT code, with a search for lower electronic states, 3 runs (108 to 130 atoms): 54 to 1,318 s each on 16 vCPUs (AMD EPYC, Intel Xeon).", "r²SCAN+rVV10 single point on a slab in our DFT code, with a search for lower electronic states, 2 runs (108 to 130 atoms): 324 to 330 s each on 16 vCPUs (AMD EPYC, Intel Xeon).", "optB88-vdW single point on a slab in our DFT code, with a search for lower electronic states, 2 runs (108 to 130 atoms): 64 to 100 s each on 16 vCPUs (AMD EPYC).", "RPBE single point on a slab in our DFT code, with a search for lower electronic states, 2 runs (108 to 130 atoms): 69 to 70 s each on 16 vCPUs (AMD EPYC).", "searches for saddles and their ends with a learned potential, and not DFT (130 atoms): 34 s on one shared H100.", "rev-vdW-DF2 force constants of an adsorbate by finite differences in our DFT code, 4 runs (130 atoms): 1,457 to 7,789 s each on 16 vCPUs (AMD EPYC, Intel Xeon)."]}